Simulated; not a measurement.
{"formula": "Bi2Sn2Se5", "space_group": "P-3m1", "property": "refractive index and optical absorption", "method": {"name": "r²SCAN with spin–orbit coupling, by independent particles, with the shift that would give HSE06's gap without the coupling, and without excitons, local fields or phonons", "program": "dft", "known_error": "In our tests it missed 15 measured gaps of compounds of Tl, Pb or Bi by 0.4 eV on average, mostly too low, and eight refractive indices were 4% too high."}, "notes": ["Each transition is smeared by 0.1 eV, which limits how well an onset is placed.", "Local fields would lower the index and the absorption most for light polarised perpendicular to its layers. In our tests on four layered semiconductors, that index less the one within the layers was 0.2 to 0.6 too high, so a large birefringence may be half the real one, and a small one many times too small or of the wrong sign.", "The remaining notes are on the crystal's structure and ground state.", "Without spin–orbit coupling, the gap in r²SCAN+rVV10 of a compound of Pb, Bi or Po can be far wider than the real one, as it is in PbTe and Bi₂Te₃.", "With spin–orbit coupling a gap in r²SCAN+rVV10 is usually too narrow, so it needn't be nearer the real one than the gap without."], "caution": "Some of these results are doubtful; see the notes after them.", "structure": {"cell": {"a": 4.182, "c": 16.697}, "sites": [["Bi", "2c", 0, 0, 0.3261], ["Sn", "2d", "1/3", "2/3", 0.1061], ["Se", "1a", 0, 0, 0], ["Se", "2d", "1/3", "2/3", 0.4173], ["Se", "2d", "1/3", "2/3", 0.7904]], "relaxed_in": "r²SCAN+rVV10", "starting_structure": "a calculated one, made by putting other elements into a structure from the Materials Project or the Crystallography Open Database and relaxing it with the learned potential PET-OMat"}, "values": {"refractive_index_at_long_wavelengths": 5.73, "electronic_permittivity": 32.9, "refractive_index_at_589_nm": 5.12, "refractive_index_at_589_nm_by_polarisation": {"across c": 4.94, "along c": 5.47}, "birefringence_at_long_wavelengths": 0.593, "birefringence_at_589_nm": 0.529, "abbe_number": null, "onset_of_direct_absorption_at_1_per_μm_eV": 0.31, "onset_above_band_gap_eV": 0.16, "onset_of_direct_absorption_at_10_per_μm_eV": 0.88, "direct_absorption_at_589_nm_per_μm": 56, "efficiency_of_an_ideal_solar_cell_0.5_μm_thick_by_direct_absorption_percent": 0.6}, "ground_state": {"method": "r²SCAN+rVV10", "program": "dft", "energy_above_hull_meV_per_atom": 18, "magnetic_order": "none"}, "notes_on_the_results": {"notes": ["Every transition is moved up by 0.10 eV, which without the coupling would make the least direct gap 0.59 eV, as in HSE06. The coupling narrows r²SCAN's least direct gap by 0.34 eV, to 0.15 eV, which the shift makes 0.26 eV. It narrows r²SCAN's band gap by 0.44 eV, and the same change turns the 0.59 eV in HSE06 into 0.15 eV.", "The polarisations' onsets lie close together: their spread, from where one reaches 1 per μm to where all do, is 0.02 eV.", "Up to 7 eV, the mean ε₂, smoothed, has peaks of 24 at 1.3 eV and 32 at 2.7 eV.", "Light of 589 nm lies above the direct gap, so the index there is the real part of a complex one, which we haven't tested and which can change fast with the wavelength. The mean index rises by 0.2507 from 656 to 486 nm, for an Abbe number of 16.4, which doesn't count, since the crystal absorbs at or near those wavelengths.", "Sunlight (AM1.5G) offers 69.0 mA/cm² above the band gap of 0.15 eV, of which a film 500 nm thick on a mirror, with no reflection at its front, absorbs 68.5 by direct transitions. With only the radiative loss of a perfect absorber with that gap, a film's efficiency would be 0.6%.", "Without the coupling, by the same functional and shift, absorption would reach 1 per μm at 0.79 eV, which is 0.20 eV above its band gap of 0.59 eV; the spread between polarisations would be 0.12 eV; at 589 nm the absorption would be 55 per μm and the index 5.47; a film's efficiency would be 16.9%."]}, "run_times": {"this_property": ["r²SCAN single point, 2 runs (9 atoms): 7 s (36 k-points) and 12 s (225 k-points) on 4 vCPUs (AMD EPYC).", "r²SCAN single point with band energies (9 atoms, 144 k-points, bands at 95 k-points): 14 s on 16 vCPUs (AMD EPYC).", "r²SCAN single point with band energies (9 atoms, 144 k-points, bands at 46 k-points): 19 s on 4 vCPUs (AMD EPYC).", "HSE06 single point with band energies (9 atoms, 98 k-points, bands at 7 k-points): 48 s on 16 vCPUs (AMD EPYC).", "r²SCAN+SOC single point with band energies (9 atoms, 98 k-points, with a search for the band edges over many further k-points): 12 s on 16 vCPUs (AMD EPYC).", "r²SCAN+SOC ground state and band symmetries (9 atoms, 72 k-points): 43 s on 16 vCPUs (AMD EPYC).", "r²SCAN+SOC single point with independent-particle optics (9 atoms, 225 k-points, 6,075-point k-mesh for the optics, 92 empty bands): 30 min on 32 vCPUs (AMD EPYC).", "r²SCAN single point with independent-particle optics (9 atoms, 225 k-points, 6,075-point k-mesh for the optics, 46 empty bands): 3.4 min on 16 vCPUs (AMD EPYC).", "r²SCAN single point with independent-particle optics (9 atoms, 225 k-points, 46 empty bands): 4.6 min on 4 vCPUs (AMD EPYC).", "Together these used 18 vCPU-hours."]}}